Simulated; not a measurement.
{"series": "the reactions of one bond (at Si96–O107, one of the stack's own Si–O bonds) in a stack of HfO₂/SiO₂ on Si₀.₇₅Ge₀.₂₅(001), by the reagent", "what_changes": "the reagent", "about": "These values are gathered from the members' own records, and the series may have further members that aren't given here. A pair of members is compared in the methods that have both. The methods disagree on it if two put it in opposite orders, each by more than any stated margin, and it's otherwise too close to tell if one is within that margin. Signs are counted likewise. A percentage is null where the mean size is within the margin. Agreement between methods doesn't show that they're right.", "quantities": [{"quantity": "the barrier from the start, in eV", "methods_and_checks": ["Plane-wave PAW DFT, with waves that fade out about a cutoff of 510 eV and end at 561, the one k-point (¼, ¼, ¼) and 0.01 eV of Gaussian smearing. A learned potential proposed each route, and r²SCAN and HSE06 each relaxed its ends and its elastic band, unless a member's note says otherwise. The other hybrids are single points on HSE06's path, and the other functionals on r²SCAN's. Each member has its own lowest route, so the partner atoms can differ, as well as what the series changes. A route has a start and an end. Each is this route's own local minimum, with the reactants or the products side by side, and their lowest form can lie well under it. Against 10 measured activation energies of H₂'s reaction with dangling bonds and of the H's loss, with zero-point terms, HSE06 was 0.35 eV off on average (16% of their size). That missed our marks, but beat predicting no change between like cases. The others' mean misses were: HISS 0.36 eV (17%), r²SCAN 0.39 eV (18%). At the Si and Ge of a channel, its barriers counted from H₂ in the gas were on average 0.33 eV too low (21%), and its energies to free an H atom 0.48 eV too high (18%). Some of the measured barriers count from H₂ dissolved in the oxide, which could move that first error by 0.1 eV (6%) either way. Those are all in Si, SiGe, SiC or SiO₂, and no other material's, passivant's or step's energy was checked."], "members": [{"member": "HCl", "note": "The step is Si–O + HCl → Si–Cl + H–O. In HSE06 the program warned that an end may lie above its minimum, which would make the barrier from it too low.", "HSE06": 0.66, "HISS": 0.73, "r²SCAN": 0.71, "r²SCAN+rVV10": 0.71, "RPBE": 0.69}, {"member": "HF", "note": "The step is Si–O + HF → Si–F + H–O. In HSE06 an atom over 5 Å away moves by over 0.4 Å between the ends, so the energies may include a change in the stack itself. The two paths differ in whether O173–Hf208, Hf239–O273, Hf239–O286, O121–Hf239, O190–Hf230 and Hf245–O249 change, so some of the functionals' spread may come from that.", "HSE06": 0.98, "HISS": 1.03, "r²SCAN": 0.96, "r²SCAN+rVV10": 0.96, "RPBE": 1.0}, {"member": "H₂", "note": "The step is Si–O + H₂ → Si–H + H–O. In HSE06 and r²SCAN an atom over 5 Å away moves by over 0.4 Å between the ends, so the energies may include a change in the stack itself. In r²SCAN another route's start, with the reactants placed otherwise, lies 0.35 eV under this one's, so the barrier from there is that much higher.", "HSE06": 1.89, "HISS": 2.0, "r²SCAN": 1.94, "r²SCAN+rVV10": 1.94, "RPBE": 1.99}, {"member": "H₂O", "note": "The step is Si–O + H₂O → Si–OH + H–O. In HSE06 the molecule starts bonded to Hf140, 1.46 eV under the separated parts, so the barrier from the start includes freeing it from there. In HSE06 an atom over 5 Å away moves by over 0.4 Å between the ends, so the energies may include a change in the stack itself. The two paths differ in whether O132–Hf285, O173–Hf208, Hf239–O273, Hf239–O286, O121–Hf239, O190–Hf230 and Hf245–O249 change, so some of the functionals' spread may come from that. HSE06's end relaxed to another structure than r²SCAN's, with an atom over 0.7 Å away, so their reaction energies and the barriers from there can't be compared.", "HSE06": 2.71, "HISS": 2.84, "r²SCAN": 2.7, "r²SCAN+rVV10": 2.7, "RPBE": 2.71}, {"member": "NH₃", "note": "The step is Si–O + NH₃ → Si–NH₂ + H–O. In HSE06 the molecule starts bonded to Hf140, 1.70 eV under the separated parts, so the barrier from the start includes freeing it from there. In HSE06 an atom over 5 Å away moves by over 0.4 Å between the ends, so the energies may include a change in the stack itself. In r²SCAN another route's end, with the products placed otherwise, lies 0.14 eV under this one's, so the barrier from there is that much higher. The two paths differ in whether O132–Hf285, O173–Hf208, Hf239–O273, Hf239–O286, O121–Hf239, O190–Hf230 and Hf245–O249 change, so some of the functionals' spread may come from that.", "HSE06": 3.09, "HISS": 3.14, "r²SCAN": 3.12, "r²SCAN+rVV10": 3.11, "RPBE": 3.35}], "agreement": {"margin": 0.05, "all methods": {"on_each_member's_sign": {"agree": 5, "disagree": 0}, "on_each_pair's_order": {"agree": 10, "disagree": 0}}, "HISS against HSE06": {"on_each_member's_sign": {"agree": 5, "disagree": 0}, "on_each_pair's_order": {"agree": 10, "disagree": 0}, "mean_difference": 0.082, "mean_absolute_difference_as_percent_of_the_mean_size": 4.4, "mean_absolute_difference_in_changes_between_members_as_percent_of_their_mean_size": 3.3}, "r²SCAN against HSE06": {"on_each_member's_sign": {"agree": 5, "disagree": 0}, "on_each_pair's_order": {"agree": 10, "disagree": 0}, "mean_difference": 0.02, "mean_absolute_difference_as_percent_of_the_mean_size": 1.7, "mean_absolute_difference_in_changes_between_members_as_percent_of_their_mean_size": 3.0}, "r²SCAN+rVV10 against HSE06": {"on_each_member's_sign": {"agree": 5, "disagree": 0}, "on_each_pair's_order": {"agree": 10, "disagree": 0}, "mean_difference": 0.018, "mean_absolute_difference_as_percent_of_the_mean_size": 1.6, "mean_absolute_difference_in_changes_between_members_as_percent_of_their_mean_size": 3.0}, "RPBE against HSE06": {"on_each_member's_sign": {"agree": 5, "disagree": 0}, "on_each_pair's_order": {"agree": 10, "disagree": 0}, "mean_difference": 0.082, "mean_absolute_difference_as_percent_of_the_mean_size": 4.4, "mean_absolute_difference_in_changes_between_members_as_percent_of_their_mean_size": 9.1}}}, {"quantity": "the reverse barrier, in eV", "methods_and_checks": ["Plane-wave PAW DFT, with waves that fade out about a cutoff of 510 eV and end at 561, the one k-point (¼, ¼, ¼) and 0.01 eV of Gaussian smearing. A learned potential proposed each route, and r²SCAN and HSE06 each relaxed its ends and its elastic band, unless a member's note says otherwise. The other hybrids are single points on HSE06's path, and the other functionals on r²SCAN's. Each member has its own lowest route, so the partner atoms can differ, as well as what the series changes. A route has a start and an end. Each is this route's own local minimum, with the reactants or the products side by side, and their lowest form can lie well under it. Against 10 measured activation energies of H₂'s reaction with dangling bonds and of the H's loss, with zero-point terms, HSE06 was 0.35 eV off on average (16% of their size). That missed our marks, but beat predicting no change between like cases. The others' mean misses were: HISS 0.36 eV (17%), r²SCAN 0.39 eV (18%). At the Si and Ge of a channel, its barriers counted from H₂ in the gas were on average 0.33 eV too low (21%), and its energies to free an H atom 0.48 eV too high (18%). Some of the measured barriers count from H₂ dissolved in the oxide, which could move that first error by 0.1 eV (6%) either way. Those are all in Si, SiGe, SiC or SiO₂, and no other material's, passivant's or step's energy was checked."], "members": [{"member": "HCl", "note": "The step is Si–O + HCl → Si–Cl + H–O. In HSE06 the program warned that an end may lie above its minimum, which would make the barrier from it too low.", "HSE06": 0.66, "HISS": 0.82, "r²SCAN": 0.65, "r²SCAN+rVV10": 0.66, "RPBE": 0.4}, {"member": "HF", "note": "The step is Si–O + HF → Si–F + H–O. In HSE06 an atom over 5 Å away moves by over 0.4 Å between the ends, so the energies may include a change in the stack itself. The two paths differ in whether O173–Hf208, Hf239–O273, Hf239–O286, O121–Hf239, O190–Hf230 and Hf245–O249 change, so some of the functionals' spread may come from that.", "HSE06": 0.99, "HISS": 1.17, "r²SCAN": 0.79, "r²SCAN+rVV10": 0.79, "RPBE": 0.41}, {"member": "H₂", "note": "The step is Si–O + H₂ → Si–H + H–O. In HSE06 and r²SCAN an atom over 5 Å away moves by over 0.4 Å between the ends, so the energies may include a change in the stack itself. In r²SCAN another route's start, with the reactants placed otherwise, lies 0.35 eV under this one's, so the barrier from there is that much higher.", "HSE06": 1.04, "HISS": 1.22, "r²SCAN": 0.9, "r²SCAN+rVV10": 0.85, "RPBE": 0.85}, {"member": "H₂O", "note": "The step is Si–O + H₂O → Si–OH + H–O. The two functionals' paths differ, so only the values on HSE06's are given here. In HSE06 the molecule starts bonded to Hf140, 1.46 eV under the separated parts, so the barrier from the start includes freeing it from there. In HSE06 an atom over 5 Å away moves by over 0.4 Å between the ends, so the energies may include a change in the stack itself. The two paths differ in whether O132–Hf285, O173–Hf208, Hf239–O273, Hf239–O286, O121–Hf239, O190–Hf230 and Hf245–O249 change, so some of the functionals' spread may come from that. HSE06's end relaxed to another structure than r²SCAN's, with an atom over 0.7 Å away, so their reaction energies and the barriers from there can't be compared.", "HSE06": 1.0, "HISS": 1.21}, {"member": "NH₃", "note": "The step is Si–O + NH₃ → Si–NH₂ + H–O. In HSE06 the molecule starts bonded to Hf140, 1.70 eV under the separated parts, so the barrier from the start includes freeing it from there. In HSE06 an atom over 5 Å away moves by over 0.4 Å between the ends, so the energies may include a change in the stack itself. In r²SCAN another route's end, with the products placed otherwise, lies 0.14 eV under this one's, so the barrier from there is that much higher. The two paths differ in whether O132–Hf285, O173–Hf208, Hf239–O273, Hf239–O286, O121–Hf239, O190–Hf230 and Hf245–O249 change, so some of the functionals' spread may come from that.", "HSE06": 0.6, "HISS": 0.69, "r²SCAN": 0.43, "r²SCAN+rVV10": 0.43, "RPBE": 0.23}], "agreement": {"margin": 0.05, "all methods": {"on_each_member's_sign": {"agree": 5, "disagree": 0}, "on_each_pair's_order": {"agree": 6, "disagree": 0, "too_close_to_tell": 4}}, "HISS against HSE06": {"on_each_member's_sign": {"agree": 5, "disagree": 0}, "on_each_pair's_order": {"agree": 7, "disagree": 0, "too_close_to_tell": 3}, "mean_difference": 0.164, "mean_absolute_difference_as_percent_of_the_mean_size": 19.1, "mean_absolute_difference_in_changes_between_members_as_percent_of_their_mean_size": 21.3}, "r²SCAN against HSE06": {"on_each_member's_sign": {"agree": 4, "disagree": 0}, "on_each_pair's_order": {"agree": 5, "disagree": 0, "too_close_to_tell": 1}, "mean_difference": -0.13, "mean_absolute_difference_as_percent_of_the_mean_size": 15.8, "mean_absolute_difference_in_changes_between_members_as_percent_of_their_mean_size": 36.4}, "r²SCAN+rVV10 against HSE06": {"on_each_member's_sign": {"agree": 4, "disagree": 0}, "on_each_pair's_order": {"agree": 5, "disagree": 0, "too_close_to_tell": 1}, "mean_difference": -0.14, "mean_absolute_difference_as_percent_of_the_mean_size": 17.0, "mean_absolute_difference_in_changes_between_members_as_percent_of_their_mean_size": 37.6}, "RPBE against HSE06": {"on_each_member's_sign": {"agree": 4, "disagree": 0}, "on_each_pair's_order": {"agree": 4, "disagree": 0, "too_close_to_tell": 2}, "mean_difference": -0.35, "mean_absolute_difference_as_percent_of_the_mean_size": 42.6, "mean_absolute_difference_in_changes_between_members_as_percent_of_their_mean_size": 77.6}}}, {"quantity": "the reaction energy, in eV", "methods_and_checks": ["Plane-wave PAW DFT, with waves that fade out about a cutoff of 510 eV and end at 561, the one k-point (¼, ¼, ¼) and 0.01 eV of Gaussian smearing. A learned potential proposed each route, and r²SCAN and HSE06 each relaxed its ends and its elastic band, unless a member's note says otherwise. The other hybrids are single points on HSE06's path, and the other functionals on r²SCAN's. Each member has its own lowest route, so the partner atoms can differ, as well as what the series changes. A route has a start and an end. Each is this route's own local minimum, with the reactants or the products side by side, and their lowest form can lie well under it. Against 10 measured activation energies of H₂'s reaction with dangling bonds and of the H's loss, with zero-point terms, HSE06 was 0.35 eV off on average (16% of their size). That missed our marks, but beat predicting no change between like cases. The others' mean misses were: HISS 0.36 eV (17%), r²SCAN 0.39 eV (18%). At the Si and Ge of a channel, its barriers counted from H₂ in the gas were on average 0.33 eV too low (21%), and its energies to free an H atom 0.48 eV too high (18%). Some of the measured barriers count from H₂ dissolved in the oxide, which could move that first error by 0.1 eV (6%) either way. Those are all in Si, SiGe, SiC or SiO₂, and no other material's, passivant's or step's energy was checked."], "members": [{"member": "HCl", "note": "The step is Si–O + HCl → Si–Cl + H–O. In HSE06 the program warned that an end may lie above its minimum, which would make the barrier from it too low.", "HSE06": 0.0, "HISS": -0.09, "r²SCAN": 0.06, "r²SCAN+rVV10": 0.04, "RPBE": 0.29}, {"member": "HF", "note": "The step is Si–O + HF → Si–F + H–O. In HSE06 an atom over 5 Å away moves by over 0.4 Å between the ends, so the energies may include a change in the stack itself. The two paths differ in whether O173–Hf208, Hf239–O273, Hf239–O286, O121–Hf239, O190–Hf230 and Hf245–O249 change, so some of the functionals' spread may come from that.", "HSE06": -0.01, "HISS": -0.14, "r²SCAN": 0.18, "r²SCAN+rVV10": 0.17, "RPBE": 0.58}, {"member": "H₂", "note": "The step is Si–O + H₂ → Si–H + H–O. In HSE06 and r²SCAN an atom over 5 Å away moves by over 0.4 Å between the ends, so the energies may include a change in the stack itself. In r²SCAN another route's start, with the reactants placed otherwise, lies 0.35 eV under this one's, so the barrier from there is that much higher.", "HSE06": 0.85, "HISS": 0.78, "r²SCAN": 1.04, "r²SCAN+rVV10": 1.09, "RPBE": 1.14}, {"member": "H₂O", "note": "The step is Si–O + H₂O → Si–OH + H–O. The two functionals' paths differ, so only the values on HSE06's are given here. In HSE06 the molecule starts bonded to Hf140, 1.46 eV under the separated parts, so the barrier from the start includes freeing it from there. In HSE06 an atom over 5 Å away moves by over 0.4 Å between the ends, so the energies may include a change in the stack itself. The two paths differ in whether O132–Hf285, O173–Hf208, Hf239–O273, Hf239–O286, O121–Hf239, O190–Hf230 and Hf245–O249 change, so some of the functionals' spread may come from that. HSE06's end relaxed to another structure than r²SCAN's, with an atom over 0.7 Å away, so their reaction energies and the barriers from there can't be compared.", "HSE06": 1.71, "HISS": 1.63}, {"member": "NH₃", "note": "The step is Si–O + NH₃ → Si–NH₂ + H–O. In HSE06 the molecule starts bonded to Hf140, 1.70 eV under the separated parts, so the barrier from the start includes freeing it from there. In HSE06 an atom over 5 Å away moves by over 0.4 Å between the ends, so the energies may include a change in the stack itself. In r²SCAN another route's end, with the products placed otherwise, lies 0.14 eV under this one's, so the barrier from there is that much higher. The two paths differ in whether O132–Hf285, O173–Hf208, Hf239–O273, Hf239–O286, O121–Hf239, O190–Hf230 and Hf245–O249 change, so some of the functionals' spread may come from that.", "HSE06": 2.49, "HISS": 2.44, "r²SCAN": 2.7, "r²SCAN+rVV10": 2.68, "RPBE": 3.12}], "agreement": {"margin": 0.05, "all methods": {"on_each_member's_sign": {"agree": 3, "disagree": 2}, "on_each_pair's_order": {"agree": 9, "disagree": 0, "too_close_to_tell": 1}}, "HISS against HSE06": {"on_each_member's_sign": {"agree": 3, "disagree": 0, "too_close_to_tell": 2}, "on_each_pair's_order": {"agree": 9, "disagree": 0, "too_close_to_tell": 1}, "mean_difference": -0.084, "mean_absolute_difference_as_percent_of_the_mean_size": 8.3, "mean_absolute_difference_in_changes_between_members_as_percent_of_their_mean_size": 2.7}, "r²SCAN against HSE06": {"on_each_member's_sign": {"agree": 2, "disagree": 0, "too_close_to_tell": 2}, "on_each_pair's_order": {"agree": 5, "disagree": 0, "too_close_to_tell": 1}, "mean_difference": 0.163, "mean_absolute_difference_as_percent_of_the_mean_size": 19.4, "mean_absolute_difference_in_changes_between_members_as_percent_of_their_mean_size": 5.4}, "r²SCAN+rVV10 against HSE06": {"on_each_member's_sign": {"agree": 2, "disagree": 0, "too_close_to_tell": 2}, "on_each_pair's_order": {"agree": 5, "disagree": 0, "too_close_to_tell": 1}, "mean_difference": 0.163, "mean_absolute_difference_as_percent_of_the_mean_size": 19.4, "mean_absolute_difference_in_changes_between_members_as_percent_of_their_mean_size": 7.3}, "RPBE against HSE06": {"on_each_member's_sign": {"agree": 2, "disagree": 0, "too_close_to_tell": 2}, "on_each_pair's_order": {"agree": 5, "disagree": 0, "too_close_to_tell": 1}, "mean_difference": 0.45, "mean_absolute_difference_as_percent_of_the_mean_size": 53.7, "mean_absolute_difference_in_changes_between_members_as_percent_of_their_mean_size": 15.8}}}, {"quantity": "the top's height over the separated reactants, with the site neutral, any molecule in the gas and any carrier at the band edge of Si₀.₇₅Ge₀.₂₅, in eV", "methods_and_checks": ["Plane-wave PAW DFT, with waves that fade out about a cutoff of 510 eV and end at 561, the one k-point (¼, ¼, ¼) and 0.01 eV of Gaussian smearing. A learned potential proposed each route, and r²SCAN and HSE06 each relaxed its ends and its elastic band, unless a member's note says otherwise. The other hybrids are single points on HSE06's path, and the other functionals on r²SCAN's. Each member has its own lowest route, so the partner atoms can differ, as well as what the series changes. A route has a start and an end. Each is this route's own local minimum, with the reactants or the products side by side, and their lowest form can lie well under it. Against 10 measured activation energies of H₂'s reaction with dangling bonds and of the H's loss, with zero-point terms, HSE06 was 0.35 eV off on average (16% of their size). That missed our marks, but beat predicting no change between like cases. The others' mean misses were: HISS 0.36 eV (17%), r²SCAN 0.39 eV (18%). At the Si and Ge of a channel, its barriers counted from H₂ in the gas were on average 0.33 eV too low (21%), and its energies to free an H atom 0.48 eV too high (18%). Some of the measured barriers count from H₂ dissolved in the oxide, which could move that first error by 0.1 eV (6%) either way. Those are all in Si, SiGe, SiC or SiO₂, and no other material's, passivant's or step's energy was checked."], "members": [{"member": "HCl", "note": "The step is Si–O + HCl → Si–Cl + H–O. In HSE06 the program warned that an end may lie above its minimum, which would make the barrier from it too low.", "HSE06": 1.44, "HISS": 1.45, "r²SCAN": 1.26, "r²SCAN+rVV10": 0.96, "RPBE": 2.0}, {"member": "HF", "note": "The step is Si–O + HF → Si–F + H–O. In HSE06 an atom over 5 Å away moves by over 0.4 Å between the ends, so the energies may include a change in the stack itself. The two paths differ in whether O173–Hf208, Hf239–O273, Hf239–O286, O121–Hf239, O190–Hf230 and Hf245–O249 change, so some of the functionals' spread may come from that.", "HSE06": 0.94, "HISS": 0.95, "r²SCAN": 0.75, "r²SCAN+rVV10": 0.59, "RPBE": 1.26}, {"member": "H₂", "note": "The step is Si–O + H₂ → Si–H + H–O. In HSE06 and r²SCAN an atom over 5 Å away moves by over 0.4 Å between the ends, so the energies may include a change in the stack itself. In r²SCAN another route's start, with the reactants placed otherwise, lies 0.35 eV under this one's, so the barrier from there is that much higher.", "HSE06": 2.04, "HISS": 2.12, "r²SCAN": 2.03, "r²SCAN+rVV10": 1.93, "RPBE": 2.32}, {"member": "H₂O", "note": "The step is Si–O + H₂O → Si–OH + H–O. In HSE06 the molecule starts bonded to Hf140, 1.46 eV under the separated parts, so the barrier from the start includes freeing it from there. In HSE06 an atom over 5 Å away moves by over 0.4 Å between the ends, so the energies may include a change in the stack itself. The two paths differ in whether O132–Hf285, O173–Hf208, Hf239–O273, Hf239–O286, O121–Hf239, O190–Hf230 and Hf245–O249 change, so some of the functionals' spread may come from that. HSE06's end relaxed to another structure than r²SCAN's, with an atom over 0.7 Å away, so their reaction energies and the barriers from there can't be compared.", "HSE06": 1.25, "HISS": 1.25, "r²SCAN": 1.06, "r²SCAN+rVV10": 0.85, "RPBE": 1.73}, {"member": "NH₃", "note": "The step is Si–O + NH₃ → Si–NH₂ + H–O. In HSE06 the molecule starts bonded to Hf140, 1.70 eV under the separated parts, so the barrier from the start includes freeing it from there. In HSE06 an atom over 5 Å away moves by over 0.4 Å between the ends, so the energies may include a change in the stack itself. In r²SCAN another route's end, with the products placed otherwise, lies 0.14 eV under this one's, so the barrier from there is that much higher. The two paths differ in whether O132–Hf285, O173–Hf208, Hf239–O273, Hf239–O286, O121–Hf239, O190–Hf230 and Hf245–O249 change, so some of the functionals' spread may come from that.", "HSE06": 1.39, "HISS": 1.32, "r²SCAN": 1.23, "r²SCAN+rVV10": 0.98, "RPBE": 2.09}], "agreement": {"margin": 0.05, "all methods": {"on_each_member's_sign": {"agree": 5, "disagree": 0}, "on_each_pair's_order": {"agree": 9, "disagree": 1}}, "HISS against HSE06": {"on_each_member's_sign": {"agree": 5, "disagree": 0}, "on_each_pair's_order": {"agree": 9, "disagree": 0, "too_close_to_tell": 1}, "mean_difference": 0.006, "mean_absolute_difference_as_percent_of_the_mean_size": 2.4, "mean_absolute_difference_in_changes_between_members_as_percent_of_their_mean_size": 13.0}, "r²SCAN against HSE06": {"on_each_member's_sign": {"agree": 5, "disagree": 0}, "on_each_pair's_order": {"agree": 9, "disagree": 0, "too_close_to_tell": 1}, "mean_difference": -0.146, "mean_absolute_difference_as_percent_of_the_mean_size": 10.3, "mean_absolute_difference_in_changes_between_members_as_percent_of_their_mean_size": 16.3}, "r²SCAN+rVV10 against HSE06": {"on_each_member's_sign": {"agree": 5, "disagree": 0}, "on_each_pair's_order": {"agree": 9, "disagree": 0, "too_close_to_tell": 1}, "mean_difference": -0.35, "mean_absolute_difference_as_percent_of_the_mean_size": 24.8, "mean_absolute_difference_in_changes_between_members_as_percent_of_their_mean_size": 33.5}, "RPBE against HSE06": {"on_each_member's_sign": {"agree": 5, "disagree": 0}, "on_each_pair's_order": {"agree": 9, "disagree": 0, "too_close_to_tell": 1}, "mean_difference": 0.468, "mean_absolute_difference_as_percent_of_the_mean_size": 33.1, "mean_absolute_difference_in_changes_between_members_as_percent_of_their_mean_size": 45.2}}}]}